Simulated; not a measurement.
{"formula": "K3La2PmTe6", "space_group": "C2/m", "property": "refractive index and optical absorption", "method": {"name": "r²SCAN+rVV10 by independent particles, moved to HSE06's gap, without excitons, local fields, phonons or spin–orbit coupling", "program": "our DFT code", "known_error": "We have no test with 4f electrons held in the core, and in our tests on 54 other crystals with direct gaps over 1.2 eV, it missed the refractive index measured below the gap by 3% on average."}, "notes": ["If p, d or f levels of Te form a band edge, spin–orbit coupling mixes them, which can brighten a weak or forbidden transition, though not one that parity forbids, and can shrink the spread between polarisations. The 4f electrons of Pm are held in the core, so every transition from or to them is missing, and the real crystal can absorb light below these onsets. r²SCAN+rVV10 misplaces the f levels of La, so the transitions from or to them are unreliable.", "The onsets share the error of HSE06's gap. In our tests on six semiconductors with 4f electrons in the core, HSE06's gap was narrower than the measured one, mostly an edge of absorption, by 0.35 eV on average and by up to 0.6.", "Coordinates of k are in the reciprocal axes of the conventional cell.", "The remaining notes are on the crystal's structure and ground state.", "Pm is calculated as trivalent, with its 4f electrons held in the core, so their moment and levels are left out. Its PAW file is pslibrary's, regenerated with an added f projector that was set by agreement with VASP.", "The gap in r²SCAN+rVV10 is typically 20 to 30% too narrow, by our tests.", "With spin–orbit coupling a gap in r²SCAN+rVV10 is usually too narrow, so it needn't be nearer the real one than the gap without.", "The ground state's values with spin–orbit coupling are our DFT code's without it, plus the changes that VASP finds in r²SCAN, since our DFT code can't add it with our PAW files that hold 4f electrons in the core."], "caution": "Some of these results are doubtful; see the notes after them.", "values": {"refractive_index_at_long_wavelengths": 2.46, "electronic_permittivity": 6.06, "refractive_index_at_589_nm": 2.76, "refractive_index_at_589_nm_by_polarisation": {"perpendicular to the ab plane": 2.57, "along b": 2.85, "along a": 2.85}, "birefringence_at_long_wavelengths": 0.164, "birefringence_at_589_nm": 0.283, "abbe_number": null, "onset_of_direct_absorption_at_1_per_μm_eV": 2.72, "onset_above_band_gap_eV": 0.63, "onset_of_direct_absorption_at_10_per_μm_eV": 2.85, "direct_absorption_at_589_nm_per_μm": 0, "efficiency_of_an_ideal_solar_cell_0.5_μm_thick_by_direct_absorption_percent": 6.3}, "structure": {"cell": {"a": 8.04, "b": 13.926, "c": 8.52, "beta": 108.34}, "sites": [["K", "2a", 0, 0, 0], ["K", "4g", 0, 0.3319, 0], ["La", "4h", 0, 0.1665, 0.5], ["Pm", "2d", 0, 0.5, 0.5], ["Te", "4i", 0.2456, 0, 0.7197], ["Te", "8j", 0.2369, 0.3361, 0.7193]], "relaxed_in": "r²SCAN+rVV10", "starting_structure": "a calculated one from the Alexandria database"}, "ground_state": {"method": "r²SCAN+rVV10", "program": "our DFT code", "energy_above_hull_meV_per_atom": 1, "magnetic_order_without_4f_moments": "none"}, "notes_on_the_results": {"notes": ["Every transition is moved up by 0.36 eV, which makes the least direct gap 2.52 eV, as in HSE06. The band gap in HSE06 is 2.09 eV, and without phonons nothing is absorbed between the two.", "The transition across r²SCAN+rVV10's least direct gap, at a point near k = (0, 0.87, 0), is forbidden or nearly so: its Kane energy 2|p|²/m is under 0.01 eV. The first transition at that point whose mean Kane energy is 1 eV or more lies 0.31 eV higher.", "Some polarisation reaches 1 per μm at 2.72 eV, and at 2.82 eV all of them do, a spread of 0.11 eV. The first polarisation lies along a and the last perpendicular to the ab plane, 88° apart.", "Up to 10 eV, the mean ε₂, smoothed by 0.1 eV, has peaks of 10 at 3.2 eV and 8.7 at 5.5 eV.", "The mean index rises by 0.3885 from 656 to 486 nm, for an Abbe number of 4.5, which doesn't count, since the crystal absorbs at or near those wavelengths.", "Sunlight (AM1.5G) offers 12.6 mA/cm² above the band gap of 2.09 eV, of which a film 500 nm thick on a mirror, with no reflection at its front, absorbs 3.9 by direct transitions. With only the radiative loss of a perfect absorber with that gap, a film's efficiency would be 6.3%. With so indirect a gap a real film also absorbs with a phonon's help, as silicon does, and could be far more efficient.", "Spin–orbit coupling, which is left out, narrows the least direct gap by an estimated 0.12 eV, and may move the onsets by as much.", "The remaining notes are on the crystal's structure and ground state.", "The ground state's band edges weren't searched for again with spin–orbit coupling, so its gap with that may be too wide."]}, "run_times": {"this_property": ["Our DFT code, HSE06 single point with band energies (12 atoms, 3×3×3 k-mesh, bands at 7 k-points): 4.5 min on 16 vCPUs (Intel Xeon).", "Our DFT code, r²SCAN+rVV10 single point with independent-particle optics (12 atoms, 36 k-points, 184 bands, k·p interpolation between the k-points): 3.5 min on 4 vCPUs (Intel Xeon).", "Our DFT code, r²SCAN+rVV10 single point with independent-particle optics (12 atoms, 36 k-points, 1 k-point for the optics, 55 empty bands): 75 s on 4 vCPUs (Intel Xeon).", "Together these used 91 vCPU-minutes."]}}